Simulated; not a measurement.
{"formula": "BiNi9TeS8", "space_group": "P4/mmm", "property": "magnetocrystalline anisotropy and orbital moments", "method": {"name": "r²SCAN with spin–orbit coupling, in the projected form, by second variation, summed by tetrahedra, without the spins' canting", "program": "dft", "known_error": "On 20 ferromagnetic metals in our tests, given their measured structures and orders, it had the measured easy direction for 16 and the anisotropy constant within a factor of two for 10, but another order can reverse its sign. r²SCAN has no unique form for spins that can tilt. On 60 random magnets with small cells, in the DFT code but with smearing, older PAW data and coarser k-meshes, the spin–orbit part in its multicollinear form, which we trust less, differed from the projected form's by a median of 21%, and had the other sign for 6."}, "notes": ["The anisotropy is for 0 K, and includes the dipolar energy. We haven't tested the orbital moments against measurements."], "caution": "Some of these results are doubtful; see the notes after them.", "values": {"anisotropy_constant_MJ_per_m3": -0.43, "anisotropy_energy_meV_per_magnetic_atom": -0.097, "easy_plane_at_right_angles_to": "c", "direction_is_clear_of_the_k_point_error": true, "orbital_moments_μB": {"spins along c": {"Ni2": 0.03}, "spins along a": {"Ni2": 0.031}}}, "structure": {"cell": {"a": 7.277, "c": 5.411}, "sites": [["Bi", "1a", 0, 0, 0], ["Ni", "1b", 0, 0, 0.5], ["Ni", "8t", 0.1779, 0.5, 0.2506], ["Te", "1d", 0.5, 0.5, 0.5], ["S", "4j", 0.2711, 0.2711, 0], ["S", "4m", 0.3136, 0, 0.5]], "relaxed_in": "r²SCAN", "starting_structure": "a calculated one from the Materials Project"}, "ground_state": {"method": "r²SCAN", "program": "dft", "energy_above_hull_meV_per_atom": 42, "magnetic_order": "antiferromagnetic", "kind_of_order_is_decided_in_this_method": false}, "notes_on_the_results": {"notes": ["In the calculated order, spins are parallel out to 2.59 Å, and opposed in all of the Ni2–Ni2 pairs at 2.71 Å and in none at 3.32 Å. An element's sites are numbered as they come in the structure. The real crystal's pattern can be another.", "Spin–orbit coupling is added to the collinear state by second variation. In r²SCAN the spin moments within atomic spheres are Ni2 ±0.49 μB.", "The spins lie in the plane at right angles to c. Along c they cost 0.097 meV per magnetic atom more, so K = −0.43 MJ/m³, to within about 0.11 from the k-points and how they are summed.", "In meV per magnetic atom, the energy along a less that along c is made of −0.045 from spin–orbit coupling in second variation with smearing, −0.049 from removing the smearing and −0.003 from the dipolar fields between the atoms (without a sample's shape). Half the change in each element's spin–orbit energy is Bi +0.014, Ni +0.093, Te −0.152, S −0.009. That splits what two elements cause together equally between them, and would add up to the first part if second order were exact. The shares leave out what removing the smearing adds, so they are at best a rough guide to which element causes the anisotropy.", "Orbital moments are means over a site's atoms, projected on orthogonalised (Löwdin) atomic orbitals, in second variation, and positive where parallel to the atom's spin.", "The elements' parts nearly cancel, so second variation may be far off a self-consistent result.", "The dipolar part is summed over the spin density of the run without spin–orbit coupling. It leaves out each atom's field on itself, taking an atom to be all the points that lie nearest to it. With touching spheres as the atoms, it would be −0.002 meV per magnetic atom, in place of −0.003.", "In its projected form, r²SCAN sees the spin density only along the direction that is being tested, so a tilt of the spins away from that direction has no exchange field. Symmetry lets the spins cant when they lie along some of these directions. The projected form leaves out the energy of that canting, which can exceed the whole anisotropy, and reverse its sign.", "The finest k-mesh has 4,725 points. The directions' energies are summed on it by tetrahedra, which have no smearing but converge more slowly with the k-mesh. The density, the spin and orbital moments and the elements' shares have a Gaussian smearing of 0.1 eV. The PAW data and the cutoff, of 528 eV, are the defaults of the DFT code.", "The remaining notes are on the crystal's structure and ground state.", "The magnetic order is undecided, since the lowest states are too close to rank with confidence. DFT often gives a metal weak moments that the real one lacks, so this one's may not be real."]}, "run_times": {"this_property": ["r²SCAN single point (19 atoms, 175 k-points, spin-polarised): 34 s on 8 vCPUs (Intel Xeon).", "NumPy and SciPy, dipolar sum over the spin density: 9 s on 8 vCPUs (Intel Xeon).", "r²SCAN single point with force-theorem magnetic anisotropy, continued from the converged state, 2 runs (19 atoms, 175 k-points, spin-polarised): 5.9 min (1,400-point k-mesh for the non-self-consistent bands) and 12 min (4,725-point k-mesh for the non-self-consistent bands) on 8 vCPUs (Intel Xeon).", "Together these used 2.5 vCPU-hours."]}}